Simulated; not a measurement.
{"formula": "C9H12N2O6", "space_group": "P1", "property": "effective masses", "method": {"name": "r²SCAN+rVV10 without spin–orbit coupling or phonons, as the bare bands' conductivity masses, averaged over each edge's carriers at 300 K", "program": "The DFT code and BoltzTraP2 26.3.1"}, "notes": ["A carrier's mass is the harmonic mean over directions.", "The distance to the next band is the least at one k-point, among the states within 0.1 eV of the edge.", "A density-of-states mass gives the effective density of states at 300 K, and can lie under the conductivity mass where a band isn't parabolic.", "Values are capped at 50 mₑ. A heavier mass is only rough, and the interpolation's noise can make it far too light.", "Coordinates of k are in the reciprocal axes of the conventional cell.", "The remaining notes are on the crystal's structure and ground state.", "In a crystal of molecules, the gap in r²SCAN+rVV10 was typically 35 to 45% narrower than by G₀W₀ in our tests."], "values": {"electron_mass_mₑ": 11, "electron_masses_by_direction_mₑ": {"at 19° from the normal to the ac plane": 4.0, "at 18° from a": 29, "normal to the ab plane": "over 50"}, "electron_density_of_states_mass_mₑ": 12, "effective_density_of_conduction_states_at_300_K_per_cm3": 9.9e+20, "conduction_bottom_at": "zone-boundary point k = (0, 0, 0.5)", "distance_to_the_next_conduction_band_eV": 0.07, "hole_mass_mₑ": 20, "hole_masses_by_direction_mₑ": {"at 6° from a": 9.6, "at 9° from the normal to the ac plane": 21, "normal to the ab plane": "over 50"}, "hole_density_of_states_mass_mₑ": 9.1, "effective_density_of_valence_states_at_300_K_per_cm3": 6.9e+20, "valence_top_at": "zone-boundary point k = (0.5, 0.5, 0)", "distance_to_the_next_valence_band_eV": 0.16}, "structure": {"cell": {"a": 5.014, "b": 6.853, "c": 14.604, "alpha": 82.75, "beta": 87.6, "gamma": 72.18}, "sites": [["C", "1a", 0, 0, 0], ["C", "1a", 0.0026, 0.7912, 0.1435], ["C", "1a", 0.2954, 0.7362, 0.1014], ["C", "1a", 0.2948, 0.1479, 0.5015], ["C", "1a", 0.3109, 0.0361, 0.3532], ["C", "1a", 0.3486, 0.3967, 0.6093], ["C", "1a", 0.3508, 0.8517, 0.427], ["C", "1a", 0.4202, 0.5083, 0.0971], ["C", "1a", 0.4095, 0.1838, 0.4035], ["C", "1a", 0.4546, 0.1981, 0.5746], ["C", "1a", 0.4861, 0.8604, 0.8039], ["C", "1a", 0.5706, 0.1069, 0.8979], ["C", "1a", 0.6404, 0.6951, 0.4265], ["C", "1a", 0.7018, 0.0658, 0.6071], ["C", "1a", 0.7704, 0.2983, 0.7065], ["C", "1a", 0.8223, 0.9511, 0.9314], ["C", "1a", 0.8766, 0.0124, 0.0979], ["C", "1a", 0.8922, 0.7656, 0.8986], ["H", "1a", 0.0393, 0.0081, 0.6952], ["H", "1a", -0.0056, 0.1095, 0.269], ["H", "1a", 0.0379, 0.1472, 0.9749], ["H", "1a", 0.082, 0.643, 0.919], ["H", "1a", 0.0748, 0.2438, 0.5036], ["H", "1a", 0.1167, 0.4212, 0.3472], ["H", "1a", 0.192, 0.775, 0.4211], ["H", "1a", 0.2367, 0.1581, 0.8093], ["H", "1a", 0.2721, 0.4491, 0.0649], ["H", "1a", 0.4288, 0.7942, 0.1416], ["H", "1a", 0.4348, 0.9947, 0.2911], ["H", "1a", 0.4609, 0.4292, 0.1677], ["H", "1a", 0.4535, 0.5719, 0.6995], ["H", "1a", 0.5527, 0.5226, 0.3414], ["H", "1a", 0.6378, 0.1397, 0.4047], ["H", "1a", 0.639, 0.4039, -0.0082], ["H", "1a", 0.6467, 0.0642, 0.0982], ["H", "1a", 0.6656, 0.5817, 0.4879], ["H", "1a", 0.7912, 0.5798, 0.8121], ["H", "1a", 0.7929, 0.9136, 0.5853], ["H", "1a", 0.8012, 0.7716, 0.4297], ["H", "1a", 0.8889, 0.6933, 0.1197], ["H", "1a", 0.9019, 0.2791, 0.1138], ["H", "1a", 0.8716, 0.7131, 0.2674], ["O", "1a", 0.0143, 0.7736, 0.2397], ["O", "1a", 0.0259, 0.1354, 0.3313], ["O", "1a", 0.1272, 0.5292, 0.5874], ["O", "1a", 0.2646, 0.842, 0.0096], ["O", "1a", 0.3141, 0.39, 0.3627], ["O", "1a", 0.3357, 0.8176, 0.7493], ["O", "1a", 0.3155, 0.9336, 0.515], ["O", "1a", 0.4817, 0.2839, 0.9207], ["O", "1a", 0.675, 0.4671, 0.0448], ["O", "1a", 0.6924, 0.5959, 0.3446], ["O", "1a", 0.9104, 0.3381, 0.7661], ["O", "1a", 0.9866, 0.1388, 0.1452], ["N", "1a", 0.4208, 0.0503, 0.8338], ["N", "1a", 0.5226, 0.4313, 0.6743], ["N", "1a", 0.7299, 0.7217, 0.8368], ["N", "1a", 0.8548, 0.1143, 0.671]], "relaxed_in": "r²SCAN+rVV10", "starting_structure": "a measured one from the Crystallography Open Database"}, "ground_state": {"method": "r²SCAN+rVV10", "program": "dft", "energy_above_hull_meV_per_atom": 202, "magnetic_order": "none"}, "notes_on_the_results": {"notes": ["The conduction band comes within 0.02 eV of its bottom at the zone-boundary point k = (0.5, 0.5, 0) too.", "Electrons, whose edge lies at the zone-boundary point k = (0, 0, 0.5): 4.00 mₑ at 19° from the normal to the ac plane, 29.0 at 18° from a and 37000 normal to the ab plane, with a harmonic mean of 10.6. Their band comes within 0.02 eV of that edge at the zone-boundary point k = (0.5, 0.5, 0), where the gap counts as direct. Their density-of-states mass, with all bands and valleys, is 11.6 mₑ. At the edge's own wavevector, the next band lies 0.37 eV higher. Among the states within 0.1 eV of the edge, that vertical distance falls to about 0.07 eV.", "Holes, whose edge lies at the zone-boundary point k = (0.5, 0.5, 0): 9.56 mₑ at 6° from a, 20.6 at 9° from the normal to the ac plane and 2000 normal to the ab plane, with a harmonic mean of 19.5. Their density-of-states mass, with all bands and valleys, is 9.07 mₑ. At the edge's own wavevector, the next band lies 0.31 eV lower. Among the states within 0.1 eV of the edge, that vertical distance falls to about 0.16 eV.", "The remaining notes are on the crystal's structure and ground state.", "Its volume ends 5% smaller than in the measured structure from which it began. The calculation leaves out thermal and zero-point expansion."], "on_the_method": {"known_error": "We have no test on crystals of molecules or on bands as narrow as its electrons' and holes', whose masses depend strongly on the functional, and whose real carriers often hop as small polarons."}}, "run_times": {"this_property": ["r²SCAN+rVV10 single point with band energies, 5 runs (58 atoms, 24 k-points): from 7 s (bands at 1 k-point) to 2.5 min (bands at 320 k-points) on 16 vCPUs, summing to 5.2 min.", "BoltzTraP2, band interpolation and Boltzmann transport (58 atoms, 5 bands, 235 irreducible k-points): 3 s on 4 vCPUs (AMD EPYC).", "Together these used 83 vCPU-minutes."]}}